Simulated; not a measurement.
{"formula": "Zr6CS3", "space_group": "P2_1/c", "property": "plasma frequency and Fermi velocity", "method": {"name": "r²SCAN", "program": "The DFT code and BoltzTraP2 26.3.1", "known_error": "In our tests on 28 metals, its plasma frequencies missed the measured ones by 13% in the median and were mostly too high, most of all in the magnets Fe and FeSn, at 1.7 and 2.6 times the measured."}, "notes": ["BoltzTraP2 interpolated the bands from 1221 irreducible k-points. The sums over the Fermi surface are at 300 K, without spin–orbit coupling. The plasma frequency is Drude's, unscreened. All electrons are taken to have one mean free path λ, which isn't calculated. Correlations that make electrons heavier are left out."], "structure": {"cell": {"a": 6.067, "b": 6.599, "c": 10.561, "beta": 123.48}, "sites": [["Zr", "4e", 0.0859, 0.195, 0.4351], ["Zr", "4e", 0.2518, 0.6612, 0.4259], ["Zr", "4e", 0.3986, 0.0237, 0.2332], ["C", "2a", 0, 0, 0], ["S", "2d", 0.5, 0, 0.5], ["S", "4e", 0.1822, 0.125, 0.7373]], "relaxed_in": "r²SCAN", "starting_structure": "a calculated one from the Alexandria database"}, "values": {"plasma_frequency_eV": 2.49, "rms_fermi_velocity_1e5_m_per_s": 2.76, "resistivity_times_mean_free_path_1e-16_ohm_m2": 24.2, "lowest_plasma_frequency_eV": 2.08, "highest_plasma_frequency_eV": 3.01, "resistivity_times_mean_free_path_along_best_axis_1e-16_ohm_m2": 17.1, "resistivity_times_mean_free_path_along_worst_axis_1e-16_ohm_m2": 34.0}, "ground_state": {"method": "r²SCAN", "program": "dft", "energy_above_hull_meV_per_atom": 87, "magnetic_order": "none"}, "notes_on_the_results": {"notes": ["The plasma frequency is 3.01 eV at 2° from the normal to the ab plane, 2.28 along b and 2.08 at 2° from a, with a root mean square of 2.49. On their own k-mesh, these sums have 0.55 states per eV and atom at the Fermi level.", "The resistivity times λ is 17.1 × 10⁻¹⁶ Ω m² at 3° from the normal to the ab plane, 27.9 along b and 34.0 at 3° from a, with a harmonic mean of 24.2."]}, "run_times": {"this_property": ["r²SCAN single point with band energies, 7 runs (20 atoms, 126 k-points): from 21 s (bands at 185 k-points) to 3.0 min (bands at 1,221 k-points) on 16 vCPUs, summing to 7.5 min.", "BoltzTraP2, band interpolation and Boltzmann transport, 4 runs (20 atoms, 7 bands): from 2 s (74 irreducible k-points) to 9 s (1,221 irreducible k-points) on 4 vCPUs (AMD EPYC), summing to 17 s.", "Together these used 2.0 vCPU-hours."]}}